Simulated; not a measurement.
{"formula": "Ba3Nb2MoO9", "space_group": "P-3m1", "property": "relaxed structure and formation energy", "method": {"name": "r²SCAN+U (U = 2.7 eV on Mo)", "program": "dft", "known_error": "On oxides and halides with a U in our tests, it missed measured formation enthalpies by 0.03 eV per atom and volumes by 1% on average. Its competing phases and elements may have used any of our builds. Put on one zero, their energies agreed within 0.13 meV per atom in nine of ten, but about one magnetic run in fifty ended in another state."}, "notes": ["A learned potential took the relaxation's first steps, and DFT finished it. No distortion of lower symmetry was looked for, except any that an order of spins or orbitals brings, so the crystal may be unstable against one.", "The hull is built from a list of measured and predicted phases of these elements, in the same method. Most of those were relaxed by a learned potential and then loosely by DFT, which in a few left the potential's cell as it was.", "The energies of the metals with a U, and of O₂, F₂ and Cl₂, each have a shift that is fitted to measured formation enthalpies.", "The states at the Fermi level are averaged over about 0.1 eV.", "A label such as Ba1 counts that element's sites, in the structure's order.", "The formation energy is relative to bcc Ba, bcc Nb, Mo's fitted energy and O₂'s fitted energy.", "Our list of phases has no other structure of this formula, so none was compared.", "r²SCAN+U can choose the wrong magnetic order, or give one to a crystal that really has none."], "caution": "Some of these results are doubtful; see the notes after them.", "structure": {"cell": {"a": 5.81, "c": 7.125}, "sites": [["Ba", "1a", 0, 0, 0], ["Ba", "2d", "1/3", "2/3", 0.3366], ["Nb", "2d", "1/3", "2/3", 0.8311], ["Mo", "1b", 0, 0, 0.5], ["O", "3e", 0.5, 0, 0], ["O", "6i", 0.1707, 0.8293, 0.6736]], "relaxed_in": "r²SCAN+U (U = 2.7 eV on Mo)", "before_relaxation": {"source": "a calculated one from the Alexandria database", "space_group": "P-3m1", "cell": {"a": 5.895, "c": 7.228}, "sites": [["Ba", "1a", 0, 0, 0], ["Ba", "2d", "1/3", "2/3", 0.3356], ["Nb", "2d", "1/3", "2/3", 0.8313], ["Mo", "1b", 0, 0, 0.5], ["O", "3e", 0.5, 0, 0], ["O", "6i", 0.1707, 0.8293, 0.6736]]}}, "values": {"formation_energy_eV_per_atom": -3.087, "energy_above_hull_meV_per_atom": 25, "band_gap_eV": 0.0, "states_at_fermi_level_per_eV_per_atom": 0.15, "unenhanced_sommerfeld_coefficient_mJ_per_K2_per_mol_of_atoms": 0.35, "density_g_per_cm3": 6.68, "volume_Å3_per_atom": 13.89, "magnetic_order": "ferromagnetic", "kind_of_order_is_decided_in_this_method": true, "net_moment_μB_per_formula_unit": 2.0, "dimensions_of_bonding": 3, "is_polar": false, "nearest_neighbours_Å": {"Nb–O": 1.98, "Mo–O": 2.12, "Ba–O": 2.89}, "neighbours": {"Ba1": "12 O (6 at 2.89 and 6 at 2.90 Å) [BaO₁₂ cuboctahedron]", "Ba2": "12 O (9 at 2.91 and 3 at 2.93 Å) [BaO₁₂ cuboctahedron]", "Nb": "6 O (3 at 1.98 and 3 at 2.06 Å) [NbO₆ octahedron]", "Mo": "6 O at 2.12 Å [MoO₆ octahedron]", "O1": "2 Nb at 2.06 Å (180° apart) and 4 Ba (2 at 2.90 and 2 at 2.93 Å)", "O2": "1 Nb at 1.98 Å, 1 Mo at 2.12 Å (Nb–O–Mo 179°) and 4 Ba (1 at 2.89 and 3 at 2.91 Å)"}, "shortest_distances_of_other_pairs_Å": {"Ba–Nb": 3.52, "Ba–Mo": 3.55}, "lowest_mixture_of_other_formulas": [{"formula": "Ba5Nb4O15", "space_group": "P-3m1", "share_of_atoms": 0.533, "formation_energy_eV_per_atom": -3.303, "structure_is_from": "the Materials Project"}, {"formula": "Ba2NbMoO6", "space_group": "Fm-3m", "share_of_atoms": 0.444, "formation_energy_eV_per_atom": -3.038, "structure_is_from": "Alexandria"}, {"formula": "Mo", "share_of_atoms": 0.022}], "energy_above_that_mixture_meV_per_atom": 25}, "notes_on_the_results": {"notes": ["Through its 12 O, Ba1 shares faces with 6 Ba, 6 Nb and 2 Mo, and corners with 12 Ba. Through its 12 O, Ba2 shares faces with 6 Ba, 5 Nb and 3 Mo, and corners with 12 Ba. Through its 6 O, Nb shares faces with 8 Ba, and corners with 3 Nb (Nb–O–Nb 180°) and 3 Mo. Through its 6 O, Mo shares faces with 8 Ba, and corners with 6 Nb.", "The relaxed crystal is itself among the listed phases, one from Alexandria.", "The lowest calculated mixture of competing phases rests on the fitted energy of Mo, with which that metal's compounds are usually off by 0.1 eV for each of its atoms, and seldom by over 0.3. Alloys and other metal-rich compounds of Mo are left out in r²SCAN+U, and one of them might lower the mixture.", "The Mo ions lie on a symmetry axis and, by a rough count from the net moment, may have their d level partly filled. Uniform strains that split it led to no clearly lower state, but no run started from a Jahn–Teller distortion that alternates from ion to ion. So r²SCAN+U could have missed a gap that needs such a distortion, or an order of the orbitals or charges.", "Occupations of the d shells' natural orbitals, out of 1 for each spin, with U = 2.7 eV on Mo: Mo, majority 0.96 × 3, 0.29 × 2 and minority 0.26 × 2, 0.17 × 3.", "The electrons with a U may settle in several states, and this is the lowest that a search found in this cell.", "Its Fermi level lies about 0.7 eV above a gap of about 0.9 eV, with 1 electron between them for every 15 atoms.", "The crystal comes out as a metal with its U, which suits insulators: a U favours moments, and an order of charges or orbitals that would open a gap can be missed."]}, "run_times": {"relaxation_and_ground_state": ["The learned potential PET-MAD, first guess at the structure, which DFT may not use (15 atoms): 11 s on 4 vCPUs (AMD EPYC).", "r²SCAN+U single point, 7 runs (15 atoms): from 7 s (36 k-points, spin-polarised, light settings) to 18 s (144 k-points, spin-polarised, light settings) on 4 vCPUs (AMD EPYC), summing to 86 s.", "r²SCAN+U single point, 9 runs (spin-polarised): from 9 s (15 atoms, 100 k-points, light settings) to 43 s (60 atoms, 144 k-points) on 16 vCPUs (AMD EPYC), summing to 2.8 min.", "r²SCAN+U search for the lowest filling of the orbitals, 2 runs (15 atoms, 18 k-points, spin-polarised, light settings): 11 to 12 s each on 4 vCPUs (AMD EPYC).", "r²SCAN+U relaxation, 3 runs (spin-polarised): from 18 s (15 atoms, 243 k-points, 6 steps) to 78 s (60 atoms, 98 k-points, 6 steps) on 16 vCPUs (AMD EPYC), summing to 2.3 min.", "r²SCAN+U single point with band energies, 2 runs (15 atoms, 525 k-points, spin-polarised): 23 s (bands at 58 k-points) and 38 s (bands at 117 k-points) on 16 vCPUs (AMD EPYC).", "Together these used 1.8 vCPU-hours."]}}